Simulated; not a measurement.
{"formula": "Sr3N2", "space_group": "R-3c", "property": "electric field gradients and quadrupole couplings", "method": {"name": "r²SCAN", "program": "dft", "known_error": "In our tests on 74 crystals, 83 quadrupole couplings of various elements lay typically 10% from the measured ones, and within 25% four times in five, though small ones can be far off."}, "notes": ["The gradients are for atoms at rest. Vzz is the tensor's principal value of largest size. A coupling is the size of eQVzz/h, for the isotope's tabulated quadrupole moment Q (Stone, IAEA, INDC(NDS)-0833, 2021)."], "values": {"sites": {"Sr": {"Vzz_1e21_V_per_m2": 13.3, "asymmetry": 0.49, "isotope": "87Sr", "quadrupole_coupling_size_MHz": 98.3, "highest_NQR_line_MHz": 16.1}, "N": {"Vzz_1e21_V_per_m2": 1.15, "asymmetry": 0.0, "Vzz_axis": "along c", "isotope": "14N", "quadrupole_coupling_size_MHz": 0.569, "highest_NQR_line_MHz": 0.427}}}, "structure": {"cell": {"a": 6.627, "c": 17.766}, "sites": [["Sr", "18e", 0.299, 0, 0.25], ["N", "12c", 0, 0, 0.1461]], "relaxed_in": "r²SCAN", "starting_structure": "a calculated one from the Alexandria database"}, "ground_state": {"method": "r²SCAN", "program": "dft", "energy_above_hull_meV_per_atom": 37, "magnetic_order": "none"}, "notes_on_the_results": {"notes": ["By Löwdin's projections, N's p orbital along the axis of Vzz holds 1.37 electrons, and the two across it 1.41 each on average. These counts move charge from anions to cations, so they compare only between sites with like neighbours, and to about 0.03 electron. In our tests an imbalance of under 0.2 electron followed the gradient poorly.", "The remaining notes are on the crystal's structure and ground state.", "Another structure of this formula, one from the Materials Project in space group Ia-3, lies 17 meV per atom below the crystal.", "At its size, the gap in r²SCAN is typically 20 to 40% too narrow, by our tests, and can be under half the real one."]}, "run_times": {"this_property": ["r²SCAN single point with electric field gradients (10 atoms, 6×6×6 k-mesh): 8 s on 4 vCPUs (AMD EPYC).", "r²SCAN single point (10 atoms, 6×6×6 k-mesh): 10 s on 4 vCPUs (AMD EPYC).", "Together these used 72 vCPU-seconds."]}}